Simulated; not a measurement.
{"formula": "Ta2B0.25Co0.75", "space_group": "I4/mcm", "property": "random alloy", "of": {"alloy": "Ta2B1-xCox", "x": 0.75}, "method": {"name": "r²SCAN on a special quasirandom cell of 60 atoms, at 0 K and without the entropy of mixing", "program": "The DFT code, and icet 4.0 for the arrangement", "known_error": "We have no test on such alloys, and in our tests on eight alloys of two metals, the mixing energy missed the measured or fitted one by 17 meV per atom on average, and by 48 in Cu–Au."}, "notes": ["Neither end member was found to have moments, and the cell was calculated without spin.", "The distances are means over each shared site's 10 nearest atoms.", "r²SCAN puts the magnetic metals Cr, Fe and Co too low in energy beside many of their compounds, so one that has been made can seem unstable, most of all where that element is among its competing phases. In our tests, the formation energies of CoSb, Co₂P, Zr₂Co, HfCo₂, FeGe, FeSi and Cr₃Si lay about 0.1 to 0.2 eV per atom above measured ones, but those of Pt's alloys with Cr or Fe (CrPt₃, FePt, FePt₃ and Fe₃Pt) lay about as far below."], "values": {"mixing_energy_meV_per_atom": 41.0, "interaction_parameter_eV_per_shared_site": 0.656, "formation_energy_eV_per_atom": -0.241, "density_g_per_cm3": 15.18, "volume_Å3_per_atom": 14.9, "volume_above_vegards_law_percent": 0.3, "mean_nearest_neighbour_distances_Å": {"Ta–B": 2.53, "Ta–Co": 2.59, "B–B": 2.84, "B–Co": 2.41, "Co–Co": 2.45}}, "structure": {"cell": {"a": 6.036, "c": 4.909}, "sites": [["Ta", "8h", 0.1621, 0.6621, 0], [{"B": 0.25, "Co": 0.75}, "4a", 0, 0, 0.25]], "relaxed_in": "r²SCAN", "starting_structure": "one between the relaxed Ta2B and Ta2Co, both begun in the structure of Ta2B, which is a measured one from the Crystallography Open Database"}, "ground_state": {"method": "r²SCAN", "program": "dft", "energy_above_hull_meV_per_atom": 49}, "notes_on_the_results": {"notes": ["By a learned potential, Ta2B would distort in this structure and gain 28 meV per atom. Its energy and volume leave that out, while the alloy's cell was free to distort, so the mixing energy may be too low, and the departure from Vegard's law may be the distortion's.", "Among measured and predicted phases the hull is of Ta2Co (I4/mcm), Ta3B2 (P4/mbm) and Ta (P-42_1m), and lies 8 meV per atom below the end members in this structure, from which the mixing energy is taken.", "The mixing energy takes the end members on the cell's own k-points, and would be 41.2 meV per atom with them on their usual meshes. In our tests on small cells of metals, the k-points left errors of up to 4 meV per atom in the mixing energy.", "The structure is the supercell's average, in Ta2B's symmetry, and the atoms lie up to 0.20 Å from its sites. A learned potential took the relaxation's first steps, and DFT finished it.", "The formation energy is relative to bcc Ta, α-rhombohedral B and ferromagnetic fcc Co (lower in r²SCAN than its usual form)."]}, "run_times": {"this_property": ["r²SCAN single point, 5 runs (6 atoms): from 9 s (5×5×5 k-mesh, spin-polarised) to 26 s (1,008 k-points) on 4 vCPUs, summing to 90 s.", "r²SCAN relaxation, 2 runs (6 atoms): 5 s (8×8×8 k-mesh, 5 steps) and 10 s (1,008 k-points, 4 steps) on 16 vCPUs (Intel Xeon).", "r²SCAN single point with band energies (6 atoms, 8×8×8 k-mesh, bands at 248 k-points): 7 s on 16 vCPUs (Intel Xeon).", "r²SCAN single point with density of states (6 atoms, 6×6×6 k-mesh, 12×12×12 k-mesh for the density of states): 18 s on 4 vCPUs (Intel Xeon).", "r²SCAN+SOC single point with density of states (6 atoms, 6×6×6 k-mesh, 12×12×12 k-mesh for the density of states): 19 s on 16 vCPUs (Intel Xeon).", "The learned potential PET-OMat, first guess at the structure, which DFT may not use (6 atoms): 6 s on 4 vCPUs (Intel Xeon).", "r²SCAN single point, 14 runs: from 6 s (6 atoms, 7×7×7 k-mesh, light settings) to 60 s (6 atoms, 1,200 k-points) on 4 vCPUs, summing to 4.2 min.", "r²SCAN single point, 2 runs: 27 s (12 atoms, 180 k-points, spin-polarised, light settings) and 5.1 min (60 atoms, 120 k-points) on 16 vCPUs (Intel Xeon).", "r²SCAN relaxation, 3 runs (6 atoms): from 7 s (192 k-points, 2 steps) to 14 s (8×8×8 k-mesh, 5 steps) on 4 vCPUs (Intel Xeon), summing to 30 s.", "r²SCAN relaxation (60 atoms, 48 k-points, 6 steps): 3.7 min on 16 vCPUs (Intel Xeon).", "r²SCAN single point with band energies (6 atoms, 8×8×8 k-mesh, bands at 216 k-points): 11 s on 4 vCPUs (AMD EPYC).", "The learned potential PET-MAD, relaxations of the shaken end members, with the choice of their supercell (60 atoms): 40 s on 4 vCPUs (AMD EPYC).", "icet and the learned potential PET-MAD, search for a special quasirandom structure, and its relaxation to start DFT from (60 atoms): 26 s on 4 vCPUs (AMD EPYC).", "Together these used 3.2 vCPU-hours.", "Of these, the runs added for a random alloy's supercell (methods run: r²SCAN, a learned potential) used 3.1 vCPU-hours.", "A calculation may also rest on runs that weren't added for it.", "Its runs, timed or not, include those on its pure end members."]}}